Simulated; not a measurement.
{"formula": "KNa4Br5", "space_group": "C2/m", "property": "Bader charges", "method": {"name": "r²SCAN+rVV10, with Bader's analysis of the density", "program": "our DFT code", "known_error": "In our tests on over 100 crystals, our DFT code's and VASP's mean charges of an element differed by 0.01 e in the median, and by about 0.3 e at most, in perchlorates, where our DFT code's match a calculation with all the electrons."}, "notes": ["A Bader charge is not an oxidation state: in a salt it's usually smaller, and in an alloy it also counts how the atoms share the space.", "Our own script averages the atoms' charges, and gives any maximum of the density on a bond between two like atoms of a non-metal or metalloid to those atoms.", "The remaining notes are on the crystal's structure and ground state.", "The gap of a halide in r²SCAN+rVV10 is typically 25 to 35% too narrow, by our tests."], "structure": {"cell": {"a": 14.152, "b": 4.249, "c": 10.49, "beta": 119.52}, "sites": [["K", "2a", 0, 0, 0], ["Na", "4i", 0.2017, 0, 0.7928], ["Na", "4i", 0.4036, 0, 0.5995], ["Br", "2c", 0, 0, 0.5], ["Br", "4i", 0.2055, 0, 0.3139], ["Br", "4i", 0.3905, 0, 0.111]], "relaxed_in": "r²SCAN+rVV10", "starting_structure": "a calculated one from the Alexandria database"}, "values": {"mean_charges_e": {"K": 0.82, "Na": 0.88, "Br": -0.86}, "mean_basin_volumes_Å3": {"K": 20.1, "Na": 9.8, "Br": 43.1}}, "ground_state": {"method": "r²SCAN+rVV10", "program": "our DFT code", "energy_above_hull_meV_per_atom": 14, "magnetic_order": "none"}, "run_times": {"this_property": ["Our DFT code, r²SCAN+rVV10 single point with Bader charges (10 atoms, 144 k-points): 9 s on 16 vCPUs (Intel Xeon)."]}}